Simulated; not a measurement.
{"formula": "LaNiRhGe2", "space_group": "I-4m2", "property": "magnetic ground state among collinear orders", "method": {"name": "r²SCAN", "program": "dft", "known_error": "On metals of V to Ni other than oxides and halides in our tests, it told rightly whether a magnet has a net moment or is an antiferromagnet in 82 of 96, made strong magnets' net moments 14% too large on average, and gave moments to 13 of 22 that have no magnetic order. Its competing phases and elements may have used any of our builds. Put on one zero, their energies agreed within 0.13 meV per atom in nine of ten, but about one magnetic run in fifty ended in another state."}, "notes": ["The moments are spins alone, and a site's is that within a sphere whose radius is about 0.4 of its atom's shortest bond.", "The polarisation is averaged over about 0.1 eV.", "Moments that are too large can reverse the polarisation's sign, as they do in iron.", "In our tests r²SCAN made most magnetic metals' net moments too large, a few by over half. A weak moment can be several times too large, and even a large one may not be real."], "caution": "Some of these results are doubtful; see the notes after them.", "structure": {"cell": {"a": 4.188, "c": 10.356}, "sites": [["La", "2a", 0, 0, 0], ["Ni", "2c", 0, 0.5, 0.25], ["Rh", "2d", 0, 0.5, 0.75], ["Ge", "4e", 0, 0, 0.3705]], "relaxed_in": "r²SCAN", "starting_structure": "a calculated one from the Alexandria database"}, "values": {"magnetic_order": "ferromagnetic", "kind_of_order_is_decided_in_this_method": true, "net_moment_μB_per_formula_unit": 1.08, "magnetisation_T": 0.14, "site_moments_μB": {"La": 0.05, "Ni": 0.57, "Rh": 0.35}, "spin_polarisation_at_fermi_level_percent": 16, "list_of_orders": [{"order": "parallel spins", "energy_meV_per_magnetic_atom": 0}, {"order": "spins opposed in none of the Ni–Rh pairs at 2.95 Å, none of the Ni–Ni pairs at 4.18 Å and all of the Ni–Rh pairs at 5.20 Å", "energy_meV_per_magnetic_atom": 7.6}, {"order": "spins opposed in all of the Ni–Ni pairs at 4.18 Å (no moment on Rh)", "energy_meV_per_magnetic_atom": 17.0}]}, "ground_state": {"method": "r²SCAN", "program": "dft", "energy_above_hull_meV_per_atom": 74}, "notes_on_the_results": {"notes": ["By their coarse meshes of k-points, the list's energies can be several meV off.", "The crystal lies 74 meV per atom above another structure of this formula, one built by analogy with a form of LaNiRhSn₂, in space group P4/nmm.", "This is the lowest state found from 11 collinear starts. The list's distances and energies, per Ni or Rh atom, are from rougher runs with fewer k-points, on the structure relaxed from parallel spins. With the two compared states relaxed and with the full k-points, the best other state lies 6.8 meV per Ni or Rh atom higher. The list leaves out further states, from +23 up."]}}